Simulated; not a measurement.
{"formula": "Cs2TiSe2S", "space_group": "P-1", "property": "electric field gradients and quadrupole couplings", "method": {"name": "r²SCAN+rVV10", "program": "dft", "known_error": "In our tests on 74 crystals, 83 quadrupole couplings of various elements lay typically 10% from the measured ones, and within 25% four times in five, though small ones can be far off."}, "notes": ["The gradients are for atoms at rest. Vzz is the tensor's principal value of largest size. A coupling is the size of eQVzz/h, for the isotope's tabulated quadrupole moment Q (Stone, IAEA, INDC(NDS)-0833, 2021). A site's number counts its element's sites in the structure's order.", "The remaining notes are on the crystal's structure and ground state.", "The gap in r²SCAN+rVV10 is typically 20 to 30% too narrow, by our tests."], "caution": "Some of these results are doubtful; see the notes after them.", "structure": {"cell": {"a": 7.356, "b": 7.888, "c": 9.12, "alpha": 73.16, "beta": 69.24, "gamma": 65.74}, "sites": [["Cs", "2i", 0.0804, 0.19, 0.1511], ["Cs", "2i", 0.3411, 0.5626, 0.3127], ["Ti", "2i", 0.3777, 0.0507, 0.6726], ["Se", "2i", 0.1696, 0.3541, 0.7268], ["Se", "2i", 0.3909, 0.8282, 0.9044], ["S", "2i", 0.2952, 0.9549, 0.4919]], "relaxed_in": "r²SCAN+rVV10", "starting_structure": "a guess, made by putting other elements into another crystal's structure, and relaxing or resizing it with learned potentials"}, "values": {"sites": {"Cs1": {"Vzz_1e21_V_per_m2": 5.42, "asymmetry": 0.32, "isotope": "133Cs", "quadrupole_coupling_size_MHz": 0.449, "highest_NQR_line_MHz": 0.095}, "Cs2": {"Vzz_1e21_V_per_m2": -3.26, "asymmetry": 0.96, "isotope": "133Cs", "quadrupole_coupling_size_MHz": 0.271, "highest_NQR_line_MHz": 0.052}, "Ti": {"Vzz_1e21_V_per_m2": 4.41, "asymmetry": 0.02, "Vzz_axis": "at 42° to its shortest bond (to S)", "isotope": "49Ti", "quadrupole_coupling_size_MHz": 26.3, "highest_NQR_line_MHz": 5.64}, "Se1": {"Vzz_1e21_V_per_m2": 5.43, "asymmetry": 0.2}, "Se2": {"Vzz_1e21_V_per_m2": 5.1, "asymmetry": 0.23}, "S": {"Vzz_1e21_V_per_m2": 1.74, "asymmetry": 0.97, "isotope": "33S", "quadrupole_coupling_size_MHz": 2.92, "highest_NQR_line_MHz": 1.67}}}, "ground_state": {"method": "r²SCAN+rVV10", "program": "dft", "energy_above_hull_meV_per_atom": 31, "magnetic_order": "none"}, "notes_on_the_results": {"notes": ["Where the asymmetry is near 1, Vzz's sign and axis say little."]}, "run_times": {"this_property": ["r²SCAN+rVV10 single point with electric field gradients (12 atoms, 100 k-points): 24 s on 16 vCPUs (Intel Xeon)."]}}